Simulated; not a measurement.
{"series": "RuO(PhEt)* → Ru(PhEt)* + O* (PhEt is ethylbenzene, C8H10), on the clean faces of conductors", "what_changes": "the face", "about": "These values are gathered from the members' own records, and the series may have further members that aren't given here. A pair of members is compared in the methods that have both. The methods disagree on it if two put it in opposite orders, each by more than any stated margin, and it's otherwise too close to tell if one is within that margin. Signs are counted likewise. A percentage is null where the mean size is within the margin. Agreement between methods doesn't show that they're right.", "quantities": [{"quantity": "the reaction's energy, in eV", "methods_and_checks": ["Plane-wave PAW DFT. rev-vdW-DF2 made the structures and vibrations, from starts that learned potentials proposed, and r²SCAN+rVV10, optB88-vdW and RPBE are single points on those structures. optB88-vdW is close kin to rev-vdW-DF2, so their agreement shows little, and RPBE has no dispersion, so it binds large fragments too weakly. A star marks what is adsorbed. Each fragment is alone in its cell on a clean face, where a film that grows is crowded and rough. Energies are electronic, with no zero-point energy unless they say so. Against 9 binding energies of H, O and small molecules on Ru, Rh and Ir, derived from measurements, the mean absolute error was 0.33 eV (29% of the mean size) in rev-vdW-DF2, 0.49 (43%) in r²SCAN+rVV10, 0.33 (29%) in optB88-vdW and 0.29 (25%) in RPBE. In rev-vdW-DF2, all of them were too strong. RPBE's error is mostly that of NH₃ and two alkanes, which it binds too weakly or not at all. In rev-vdW-DF2, 7 differences between them of over 0.2 eV (0.61 on average) were 25% off, and 100% had the right sign. So rev-vdW-DF2 missed our pass mark (0.2 eV and 25%, with differences under 50% off and 85% right in sign). Trends between faces are barely tested. No measured case had a halogen, a precursor or a large ligand, or was on Mo or a compound. In all 26 whole reactions that were checked against tabulated enthalpies (of metal halides, carbonyls and RuO₄), all four methods put the way from the gaseous precursor to the film too far uphill, by a mean 1.6 to 1.9 eV a molecule (47% to 57% of the mean size). Their spread doesn't show this error, and how it's shared among the steps is unknown."], "members": [{"member": "Ru(0001)", "rev-vdW-DF2": -0.56, "r²SCAN+rVV10": -0.6, "optB88-vdW": -0.57, "RPBE": -0.48}, {"member": "Ru(10-11)", "note": "RuO(PhEt)* has a ring that lies on the slab, and holds its Ru by only one carbon, so it's well on the way to splitting.", "rev-vdW-DF2": -0.18, "r²SCAN+rVV10": -0.09, "optB88-vdW": -0.42, "RPBE": -1.0}, {"member": "Ru(10-15)", "note": "Ru(PhEt)* has a ring that lies on the slab, and holds its Ru by only one carbon, so it's well on the way to splitting.", "rev-vdW-DF2": -0.61, "r²SCAN+rVV10": -0.72, "optB88-vdW": -0.54, "RPBE": -0.63}], "agreement": {"margin": 0.05, "all methods but RPBE": {"on_each_member's_sign": {"agree": 3, "disagree": 0}, "on_each_pair's_order": {"agree": 2, "disagree": 0, "too_close_to_tell": 1}}, "all methods": {"on_each_member's_sign": {"agree": 3, "disagree": 0}, "on_each_pair's_order": {"agree": 0, "disagree": 2, "too_close_to_tell": 1}}, "r²SCAN+rVV10 against rev-vdW-DF2": {"on_each_member's_sign": {"agree": 3, "disagree": 0}, "on_each_pair's_order": {"agree": 2, "disagree": 0, "too_close_to_tell": 1}, "mean_difference": -0.02, "mean_absolute_difference_as_percent_of_the_mean_size": 17.8, "mean_absolute_difference_in_changes_between_members_as_percent_of_their_mean_size": 46.5}, "optB88-vdW against rev-vdW-DF2": {"on_each_member's_sign": {"agree": 3, "disagree": 0}, "on_each_pair's_order": {"agree": 2, "disagree": 0, "too_close_to_tell": 1}, "mean_difference": -0.06, "mean_absolute_difference_as_percent_of_the_mean_size": 23.7, "mean_absolute_difference_in_changes_between_members_as_percent_of_their_mean_size": 72.1}, "RPBE against rev-vdW-DF2": {"on_each_member's_sign": {"agree": 3, "disagree": 0}, "on_each_pair's_order": {"agree": 0, "disagree": 2, "too_close_to_tell": 1}, "mean_difference": -0.253, "mean_absolute_difference_as_percent_of_the_mean_size": 68.1, "mean_absolute_difference_in_changes_between_members_as_percent_of_their_mean_size": 209.3}}}, {"quantity": "the barrier, as the rise from the reactants to the highest of them, the top and the products, in eV", "methods_and_checks": ["Plane-wave PAW DFT. rev-vdW-DF2 made the structures and vibrations, from starts that learned potentials proposed, and r²SCAN+rVV10, optB88-vdW and RPBE are single points on those structures. optB88-vdW is close kin to rev-vdW-DF2, so their agreement shows little, and RPBE has no dispersion, so it binds large fragments too weakly. A star marks what is adsorbed. Each fragment is alone in its cell on a clean face, where a film that grows is crowded and rough. Energies are electronic, with no zero-point energy unless they say so. Against 15 barriers of small molecules on Ru, Rh, Ir and NiAl, derived from measurements (three are those of functionals that match molecular beams, one of them RPBE), the mean absolute error was 0.41 eV (46% of the mean size) in rev-vdW-DF2, 0.50 (55%) in r²SCAN+rVV10, 0.35 (39%) in optB88-vdW and 0.16 (18%) in RPBE. On average rev-vdW-DF2 put the 7 from the gas 0.56 eV (77%) too low, the 5 splittings on the surface 0.29 eV (31%) too low and the 3 recombinations 0.28 eV (22%) too high. In rev-vdW-DF2, 29 differences between them of over 0.2 eV (0.87 on average) were 58% off, and 86% had the right sign. So rev-vdW-DF2 missed our pass mark (0.2 eV and 25%, with differences under 50% off and 85% right in sign). RPBE met it. Trends between faces are barely tested. No measured case had a halogen, a precursor or a large ligand, or was on Mo or a silicide. In all 26 whole reactions that were checked against tabulated enthalpies (of metal halides, carbonyls and RuO₄), all four methods put the way from the gaseous precursor to the film too far uphill, by a mean 1.6 to 1.9 eV a molecule (47% to 57% of the mean size). Their spread doesn't show this error, and how it's shared among the steps is unknown."], "members": [{"member": "Ru(0001)", "rev-vdW-DF2": 0.15, "r²SCAN+rVV10": 0.17, "optB88-vdW": 0.14, "RPBE": 0.21}, {"member": "Ru(10-11)", "note": "RuO(PhEt)* has a ring that lies on the slab, and holds its Ru by only one carbon, so it's well on the way to splitting.", "rev-vdW-DF2": 0.38, "r²SCAN+rVV10": 0.47, "optB88-vdW": 0.21, "RPBE": 0.0}, {"member": "Ru(10-15)", "note": "Ru(PhEt)* has a ring that lies on the slab, and holds its Ru by only one carbon, so it's well on the way to splitting. ", "rev-vdW-DF2": 0.2, "r²SCAN+rVV10": 0.15, "optB88-vdW": 0.26, "RPBE": 0.31}], "agreement": {"margin": 0.05, "all methods but RPBE": {"on_each_member's_sign": {"agree": 3, "disagree": 0}, "on_each_pair's_order": {"agree": 1, "disagree": 0, "too_close_to_tell": 2}}, "all methods": {"on_each_member's_sign": {"agree": 2, "disagree": 0, "too_close_to_tell": 1}, "on_each_pair's_order": {"agree": 0, "disagree": 2, "too_close_to_tell": 1}}, "r²SCAN+rVV10 against rev-vdW-DF2": {"on_each_member's_sign": {"agree": 3, "disagree": 0}, "on_each_pair's_order": {"agree": 2, "disagree": 0, "too_close_to_tell": 1}, "mean_difference": 0.02, "mean_absolute_difference_as_percent_of_the_mean_size": 21.9, "mean_absolute_difference_in_changes_between_members_as_percent_of_their_mean_size": 60.9}, "optB88-vdW against rev-vdW-DF2": {"on_each_member's_sign": {"agree": 3, "disagree": 0}, "on_each_pair's_order": {"agree": 1, "disagree": 0, "too_close_to_tell": 2}, "mean_difference": -0.04, "mean_absolute_difference_as_percent_of_the_mean_size": 32.9, "mean_absolute_difference_in_changes_between_members_as_percent_of_their_mean_size": 100.0}, "RPBE against rev-vdW-DF2": {"on_each_member's_sign": {"agree": 2, "disagree": 0, "too_close_to_tell": 1}, "on_each_pair's_order": {"agree": 0, "disagree": 2, "too_close_to_tell": 1}, "mean_difference": -0.07, "mean_absolute_difference_as_percent_of_the_mean_size": 75.3, "mean_absolute_difference_in_changes_between_members_as_percent_of_their_mean_size": 213.0}}}]}